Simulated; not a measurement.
{"formula": "CoPtTe4", "space_group": "P2/m", "property": "surface energy and work function", "of": {"face": "(1 0 1)", "terminations": ["Te, with Pt at 0.29 Å beneath it as cut", "Te, with Co at 0.38 Å beneath it as cut"]}, "method": {"name": "r²SCAN+rVV10 on a slab", "program": "dft", "known_error": "In our r²SCAN tests, work functions were 0.2 eV too low on average and up to 0.7 (37 faces of 16 crystals), and five elements' mean surface energies within 21% of measurement; compounds' are untested."}, "notes": ["The slab has no spin, so any moment that Co would take up at the face is left out.", "The surface stress is rough: in our test on one face of a metal, it went from 0.8 to 1.9 N/m with the mesh and the thickness.", "Layers, chains or molecules can stay where the learned potential left them, with forces under the limit, so the outer atoms' moves are unsure.", "The cut breaks 2.9 Co–Te (2.55 Å) and 2.9 Pt–Te (2.69 Å) bonds per nm², for the two new faces together.", "The slab's two sides differ, so its energy and stress are their means, and any pair of numbers is in the order of the terminations.", "The slab is bare and stoichiometric. A learned potential (PET-OMat) chose its cut and starting positions, from which r²SCAN+rVV10 relaxed it, with its middle held. A reconstruction may have been missed, and no other thickness was tried.", "The values leave out spin–orbit coupling."], "values": {"mean_surface_energy_J_per_m2": 0.65, "work_function_eV": [5.18, 4.98], "mean_tensile_surface_stress_averaged_over_directions_N_per_m": 0.8, "outer_atoms_move_out_from_slab_middle_A": [{"Te": -0.02}, {"Te": 0.02}]}, "structure": {"cell": {"a": 5.35, "b": 3.91, "c": 6.814, "beta": 90.34}, "sites": [["Co", "1a", 0, 0, 0], ["Pt", "1f", 0, 0.5, 0.5], ["Te", "2m", 0.2502, 0, 0.319], ["Te", "2n", 0.2424, 0.5, 0.8474]], "relaxed_in": "r²SCAN+rVV10", "starting_structure": "a calculated one from the Alexandria database", "slab": {"atoms": 24, "thickness_A": 16.8, "surface_cell": {"a": 3.91, "b": 8.69, "gamma": 90.0}}}, "ground_state": {"method": "r²SCAN+rVV10", "program": "dft", "energy_above_hull_meV_per_atom": 7, "magnetic_order": "none"}, "run_times": {"this_property": ["The learned potential PET-OMat, first guess at the structure, which DFT may not use (6 atoms): 7 s on 4 vCPUs (Intel Xeon).", "The learned potential PET-OMat, screening and relaxations of candidate slabs, 2 runs (at most 112 atoms): 86 s (1 face) and 2.5 min (13 faces) on 16 vCPUs (AMD EPYC).", "r²SCAN+rVV10 relaxation in a fixed cell, 2 runs (cell with vacuum): 23 s (18 atoms, 60 k-points, 4 steps) and 1.8 min (24 atoms, 50 k-points, 6 steps) on 16 vCPUs (Intel Xeon).", "r²SCAN+rVV10 single point, 4 runs: from 19 s (6 atoms, 1,568 k-points) to 87 s (24 atoms, 98 k-points, cell with vacuum) on 16 vCPUs, summing to 2.9 min.", "Together these used 2.4 vCPU-hours.", "These runs were for 2 cuts of its faces together."]}}